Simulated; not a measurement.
{"formula": "TmTiO3Cl", "space_group": "C2/m", "property": "refractive index and optical absorption", "method": {"name": "r²SCAN by independent particles, moved to HSE06's gap, without excitons, local fields, phonons or spin–orbit coupling", "program": "our DFT code", "known_error": "We have no test with 4f electrons held in the core, and in our tests on 54 other crystals with direct gaps over 1.2 eV, it missed the refractive index measured below the gap by 3% on average."}, "notes": ["The 4f electrons of Tm are held in the core, so every transition from or to them is missing, and the real crystal can absorb light below these onsets.", "The onsets share the error of HSE06's gap. In our tests on 35 oxides of early transition metals to which it gave over 4 eV, HSE06's gap was always wider than the measured one, mostly an edge of absorption, by 1.0 eV on average.", "Coordinates of k are in the reciprocal axes of the conventional cell.", "The remaining notes are on the crystal's structure and ground state.", "Tm is calculated as trivalent, with its 4f electrons held in the core, so their moment and levels are left out. Its PAW file is pslibrary's, regenerated with an added f projector that was set by agreement with VASP.", "Tm's empty 4f level may really lie below the conduction band, and narrow the gap.", "The gap in r²SCAN is usually too narrow, unless a real 4f level lies inside it."], "structure": {"cell": {"a": 9.768, "b": 3.846, "c": 9.646, "beta": 106.69}, "sites": [["Tm", "4i", 0.2241, 0, 0.204], ["Ti", "4i", 0.3822, 0, 0.5726], ["O", "4i", 0.1688, 0, 0.4328], ["O", "4i", 0.3485, 0, 0.7529], ["O", "4i", 0.4217, 0, 0.3736], ["Cl", "4i", 0.1136, 0, 0.9053]], "relaxed_in": "r²SCAN", "starting_structure": "a calculated one from the Materials Project"}, "values": {"refractive_index_at_long_wavelengths": 2.02, "electronic_permittivity": 4.07, "refractive_index_at_589_nm": 2.06, "refractive_index_at_589_nm_by_polarisation": {"at 43° from c": 2.03, "along b": 2.05, "at 26° from a": 2.1}, "birefringence_at_long_wavelengths": 0.062, "birefringence_at_589_nm": 0.07, "abbe_number": 32, "onset_of_direct_absorption_at_1_per_μm_eV": 4.89, "onset_above_band_gap_eV": 0.04, "onset_of_direct_absorption_at_10_per_μm_eV": 5.37, "direct_absorption_at_589_nm_per_μm": 0, "efficiency_of_an_ideal_solar_cell_0.5_μm_thick_by_direct_absorption_percent": 0.0}, "ground_state": {"method": "r²SCAN", "program": "our DFT code", "energy_above_hull_meV_per_atom": 0, "magnetic_order_without_4f_moments": "none"}, "notes_on_the_results": {"notes": ["Every transition is moved up by 1.18 eV, which makes the least direct gap 4.89 eV, as in HSE06. The band gap in HSE06 is 4.85 eV, and without phonons nothing is absorbed between the two.", "The transition across r²SCAN's least direct gap, at a point near k = (0.5, 0, −0.58), is weak: its Kane energy 2|p|²/m is 0.11 eV, as a mean over polarisations. The first transition at that point whose mean Kane energy is 1 eV or more lies 2.89 eV higher.", "Some polarisation reaches 1 per μm at 4.89 eV, and at 5.35 eV all of them do, a spread of 0.46 eV. The first polarisation lies along b and the last at 37° from a, 90° apart.", "Up to 12 eV, the mean ε₂, smoothed by 0.1 eV, has peaks of 4.4 at 6.1 eV and 6.1 at 9.2 eV."]}, "run_times": {"this_property": ["Our DFT code, HSE06 single point with band energies (12 atoms, 36 k-points, bands at 5 k-points): 67 s on 16 vCPUs (Intel Xeon).", "Our DFT code, r²SCAN single point with independent-particle optics (12 atoms, 96 k-points, 48-point k-mesh for the optics, 106 bands, k·p interpolation between the k-points): 43 s on 4 vCPUs (Intel Xeon).", "Our DFT code, r²SCAN single point with independent-particle optics (12 atoms, 96 k-points, 1 k-point for the optics, 42 empty bands): 18 s on 4 vCPUs (Intel Xeon).", "Together these used 22 vCPU-minutes."]}}